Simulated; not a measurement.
{"formula": "HfAuIn", "space_group": "F-43m", "property": "second-order optical susceptibility", "method": {"name": "r²SCAN perturbation theory to third order, for the electrons at low frequency with the ions held", "program": "The DFT code, with our own scripts for the figures over directions", "known_error": "In our tests on CdTe, ZnGeP₂, GaAs and ZnO, whose gaps in r²SCAN are under 1.5 eV, the largest entries were 1.2, 1.2, 1.35 and 3.2 times those measured with infrared light (ZnO's by Zu et al., arXiv:2304.14532), and a smaller entry was far rougher."}, "notes": ["The response has local fields but no excitons, and keeps r²SCAN's own gap, which is about 0.6 eV on its k-mesh, though a mesh can miss the band edges.", "d is half of χ⁽²⁾, in Voigt's notation with x, y and z along a, b and c. Symmetry, and Kleinman's at low frequency, gives the entries that aren't listed, and all change sign in the inverted crystal.", "A powder's d is Kurtz and Perry's root mean square over orientations, which ignores phase matching. The largest d is a size, without its sign.", "A direction in square brackets is a lattice vector's.", "The values leave out spin–orbit coupling.", "The remaining notes are on the crystal's structure and ground state.", "In an intermetallic compound, boride, carbide or silicide of a transition metal, the gap in r²SCAN can be too wide as well as too narrow."], "values": {"powder_d_pm_per_V": 180, "largest_d_with_pump_and_harmonic_polarised_alike_pm_per_V": 246, "light_polarised_for_that_d": "along [111]", "d_pm_per_V": {"d14": -213}, "refractive_index": 4.34, "miller_ratio_pm_per_V": 0.032}, "structure": {"cell": {"a": 6.43}, "sites": [["Hf", "4a", 0, 0, 0], ["Au", "4c", 0.25, 0.25, 0.25], ["In", "4b", 0.5, 0.5, 0.5]], "relaxed_in": "r²SCAN", "starting_structure": "a calculated one from the Alexandria database"}, "ground_state": {"method": "r²SCAN", "program": "dft", "energy_above_hull_meV_per_atom": 0, "magnetic_order": "none"}, "notes_on_the_results": {"notes": ["Miller's ratio is the powder's d over the cube of the mean linear susceptibility. The run bounds its own numerical error at 0.15 pm/V in an entry of d."]}, "run_times": {"this_property": ["r²SCAN DFPT Raman tensors and χ⁽²⁾ with their ground state (3 atoms, 5×5×5 k-mesh, 9×9×9 k-mesh for the density and further k-points of its own for the field's response): 57 s on 16 vCPUs (AMD EPYC)."]}}